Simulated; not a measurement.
{"formula": "Sr2MgS3", "space_group": "Pnma", "property": "barrier to an ion's migration", "of": {"ion": "Mg", "charge": 2, "mechanism": "interstitial", "path": "the easiest"}, "method": {"name": "HSE06 in a supercell, on paths from nudged elastic bands in the learned potential PET-MAD", "program": "The DFT code, with UPET 0.3.1 and ASE 3.30 for the paths", "known_error": "In our tests on 21 barriers of charged defects in insulators, nearly all of them vacancies, HSE06 missed the measured one by 0.16 eV on average and was too low in 17, where r²SCAN missed by 0.13 eV."}, "notes": ["The barrier is the least energy, above the lowest form of one isolated interstitial, at which the hops that were found join into an endless path. The energy to make the interstitial, its binding to other defects, and zero-point motion are left out.", "The supercell has 96 atoms and repeats every 12.0 Å, with the crystal's lattice held. The interstitial is made by adding Mg²⁺, against a uniform background charge, so no polaron goes with it. The lattice is r²SCAN's, and HSE06's own could give another barrier. The potential has no notion of charge, so its own energies may be those of another charge.", "The potential's own figures, the hops' lengths and the size corrections come from structures that the learned potential PET-MAD relaxed and DFT didn't. The potential was trained on r²SCAN, and has no notion of charge.", "Each energy has its own size correction, for the strain between the defect and its periodic copies, which the potential finds in a cell of 288 atoms.", "HSE06 samples the supercell's whole zone with one special k-point.", "The search follows a limited number of forms and hops, and can miss a lower path.", "Fixed settings of the search for hops, unless a run says otherwise: BFGS relaxes the defect's forms to 0.015 eV/Å or for 150 steps, whichever comes first. Each hop is first relaxed halfway along, in up to 5 of the roomiest ways past the atoms in between. Only hops that may bear on a barrier, and a few more, get a band, by one of those ways. Another way gets one only if its middle lies below that band's top, so a lower way can be missed. A band starts with 5 to 9 images between its ends, and has springs of 1 eV/Å² and the improved tangent. FIRE moves it to 0.3 eV/Å or for 25 steps, and then, with its top image climbing and looser limits for the others, to 0.04 eV/Å or for 80 steps. A band that passes a resting place is split there. A top image that hasn't settled is then moved on its own, by BFGS. A hop is given up if its ends relax to other places, if over 0.12 eV/Å is left on its top image, or if an atom jumps over 2.2 Å between images. In a larger cell BFGS relaxes each form and saddle to 0.01 eV/Å or for 110 steps, with a saddle kept from moving along its unstable mode, or along its band if none is found. It counts as lost there if its fastest atom's distance to one of its 4 nearest neighbours changes by over 0.3 Å. Any band still running 120 minutes into the search is stopped, and so is any relaxation at 180 minutes.", "Fixed settings of the denser bands in PET-MAD: up to 12 hops that still have no saddle, and may decide the easiest path or the barrier that was asked for, get such bands from two starts, and keep the lower. Those have 7 to 35 images between their ends, whatever number the run has set, and springs of 5 eV/Å². FIRE moves them whole for up to 250 steps, and only then do their top images climb, by BFGS. They are given up 220 minutes into the search, and in this potential the search's other two limits on time are 180 minutes longer than usual.", "Fixed settings of DFT's correction of a hop: it takes up to 10 quasi-Newton steps, which start from the potential's force constants and move no atom over 0.2 Å. They end once the next is predicted to change the energy by under 0.02 eV, or 0.06 after the last that is allowed, and that change is added. A saddle whose first forces reach 0.15 eV/Å (rms) is also tested by a step off it, if any step is left. HSE06 takes its own such steps after the semilocal functional's, from that one's geometry and force constants wherever it has settled the cell.", "The remaining notes are on the crystal's structure and ground state.", "The gap in r²SCAN is typically 20 to 30% too narrow, by our tests."], "structure": {"cell": {"a": 8.663, "b": 4.122, "c": 16.564}, "sites": [["Sr", "4c", 0.0934, 0.25, 0.2178], ["Sr", "4c", 0.2161, 0.25, 0.9516], ["Mg", "4c", 0.1081, 0.25, 0.6247], ["S", "4c", 0.0357, 0.25, 0.4031], ["S", "4c", 0.1648, 0.25, 0.7695], ["S", "4c", 0.3679, 0.25, 0.5723]], "relaxed_in": "r²SCAN", "starting_structure": "a calculated one from the Open Quantum Materials Database"}, "values": {"barrier_eV": 0.61, "path_crosses_the_crystal": "along b", "hops_calculated_in_DFT": [{"between": "form C and form E", "length_Å": 1.68, "saddle_above_the_lowest_form_eV": 0.61}, {"between": "form A and form E", "atoms_move_by_Å": [2.6, 1.75], "saddle_above_the_lowest_form_eV": 0.61}, {"between": "form A and form F", "atoms_move_by_Å": [2.93, 1.13], "saddle_above_the_lowest_form_eV": 0.62}, {"between": "form E and form F", "atoms_move_in_step": false, "atoms_move_by_Å": [2.22, 1.83, 1.13], "saddle_above_the_lowest_form_eV": 0.63}, {"between": "form E and form F", "only_turns_in_place": true, "atoms_move_by_Å": [2.23, 2.08, 1.14], "saddle_above_the_lowest_form_eV": 0.63}, {"between": "form C and form F", "atoms_move_in_step": false, "atoms_move_by_Å": [2.22, 1.13], "saddle_above_the_lowest_form_eV": 0.64}, {"between": "form E and form E", "length_Å": 0.84, "direction": "along b", "saddle_above_the_lowest_form_eV": 0.65}, {"between": "form A and form F", "atoms_move_in_step": false, "atoms_move_by_Å": [2.93, 2.22, 1.75, 1.13], "saddle_above_the_lowest_form_eV": 0.67}, {"between": "form A and form C", "atoms_move_in_step": false, "atoms_move_by_Å": [2.64, 1.75], "saddle_above_the_lowest_form_eV": 0.67}, {"between": "form C and form C", "length_Å": 2.34, "saddle_above_the_lowest_form_eV": 0.67}, {"between": "form C and form E", "length_Å": 1.22, "saddle_above_the_lowest_form_eV": 0.67}, {"between": "form E and form E", "length_Å": 1.77, "saddle_above_the_lowest_form_eV": 0.68}, {"between": "form E and form F", "atoms_move_in_step": false, "atoms_move_by_Å": [2.22, 1.56, 1.13], "saddle_above_the_lowest_form_eV": 0.68}, {"between": "form E and form F", "atoms_move_in_step": false, "atoms_move_by_Å": [2.23, 1.65, 1.14], "saddle_above_the_lowest_form_eV": 0.68}], "energy_above_the_lowest_form_eV": {"form A": 0.0, "form E": 0.48}, "neighbours_of_the_ion_that_moves_farthest": {"at_the_limiting_saddle": "3 S at 2.27 to 2.41 Å and 2 Sr at 3.05 to 3.54 Å", "nearest_other_atom_there": "Mg at 2.65 Å", "nearest_S_there_had_they_not_moved": "2.00 to 2.96 Å"}, "size_correction_in_the_barrier_eV": -0.02, "by_the_learned_potential_alone": {"barrier_eV": 0.63, "energies_along_the_limiting_hop_without_size_correction_eV": [0.0, 0.19, 0.46, 0.38, 0.33, 0.47, 0.66, 0.57, 0.5, 0.56, 0.62, 0.57, 0.5], "limiting_hop_bows_by_Å": 0.5}}, "ground_state": {"method": "r²SCAN", "program": "dft", "energy_above_hull_meV_per_atom": 58, "magnetic_order": "none"}, "notes_on_the_results": {"notes": ["As the potential relaxes it, without DFT, the interstitial can rest in several forms. Form A is a pair of Mg atoms 2.74 Å apart, in place of one on a site of Mg. Form B, which is 0.39 eV higher, is at (0.47, 0.15, 0.41), with 4 S at 2.36 to 2.72 Å and 4 Sr at 3.04 to 3.33 Å. Form C, which is 0.29 eV higher, is at (0.06, 0.25, 0.52), with 4 S at 2.25 to 2.48 Å, 3 Sr at 3.34 Å and 1 Mg at 2.48 Å. Form D, which is 0.37 eV higher, is at (0.24, 0.25, 0.32), with 3 S at 2.31 Å and 4 Sr at 3.02 to 3.34 Å. Form E, which is 0.53 eV higher, is at (0.43, 0.15, 0.00), with 4 S at 2.32 to 2.63 Å, 1 Sr at 2.95 Å and 3 Mg at 2.89 to 3.36 Å (1 atom of Sr has moved 1.0 Å). Form F, which is 0.65 eV higher, is spread out, with 3 Mg atoms off their sites in place of 2, whose sites span 4.12 Å.", "For the lowest interstitial and 1 of the other saddles, DFT's energy is that of a structure which the potential relaxed and DFT didn't, since DFT's forces on it were already small.", "In the potential, and before any correction for the cell's size, the limiting hop has a resting place on the way, 0.33 eV below the saddle.", "For comparison, r²SCAN by the DFT code puts the limiting saddle 0.65 eV above the same form of the interstitial, with the same correction for the cell's size, where HSE06 has 0.61. r²SCAN's forces were already small for the interstitial, which it left as the potential had relaxed it.", "On the interstitial as the potential had relaxed it, HSE06 found forces of 0.04 eV/Å (rms), for which the change from relaxing, under 0.02 eV, was only estimated. On the saddle as r²SCAN had relaxed it, HSE06 found forces of 0.02 eV/Å (rms), for which the change from relaxing, under 0.02 eV, was only estimated.", "Of 55 candidate hops, the potential has a finished band for 42. The search dropped 8 of the 55 beforehand, for lying over about 5 eV halfway or for sliding to another resting place. With no correction for the cell's size, it has the limiting hop's top at 0.66 eV. The lowest hops that this calculation left to the potential are one from form A to form C, of 1.75 Å in the ac plane, with its top at 0.46 eV; one from form D to form B, of 2.60 Å, at 0.49 eV; one from form A to form F, in which 4 atoms move, but not in step, by 3.13, 2.22, 1.75 and 1.13 Å, at 0.68 eV. Those with no finished band include one from form B to form B, of 0.79 Å along b, whose roughly relaxed middle lies at 0.33 eV.", "HSE06's barrier was sought only for the easiest path. In the semilocal functional, the easiest path takes 0.65 eV, and joining hops into one network in all three directions takes 1.22 eV, by a calculation that rests partly on structures which only the potential relaxed.", "In the supercell the potential has 0.65 eV for the saddle that limits its own easiest path, and on the same structures, with no atom moved, a second potential, PET-OMat, has 0.62 eV."]}, "run_times": {"this_property": ["HSE06 single point (24 atoms, 8 k-points): 18 s on 16 vCPUs (AMD EPYC).", "HSE06 single point, 18 runs (97 atoms, 1 k-point, charged cell): 49 to 96 s each on 32 vCPUs, summing to 21 min.", "r²SCAN single point (24 atoms, 8 k-points): 11 s on 4 vCPUs (AMD EPYC).", "r²SCAN single point, 28 runs (97 atoms, 1 k-point, charged cell): 12 to 24 s each on 16 vCPUs (AMD EPYC), summing to 7.6 min.", "The learned potential PET-MAD, relaxations and nudged elastic bands for an interstitial's hops, then single points of the smaller cell in PET-OMat (97 atoms, at least 42 paths, minima and saddles relaxed again with 289 atoms): 3.8 h on 16 vCPUs (AMD EPYC).", "The learned potential PET-MAD, finite-difference Hessian to precondition DFT's steps, 16 runs (97 atoms): 59 s to 2.0 min each on 4 vCPUs, summing to 22 min.", "Together these used 75 vCPU-hours."]}}